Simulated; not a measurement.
{"formula": "PdS2", "space_group": "Pbca", "property": "relaxed structure and ground state", "method": {"name": "HSEsol", "program": "dft", "in_general": "The crystal is relaxed with density functional theory in a plane-wave PAW code, using HSEsol, a hybrid of PBEsol with a quarter of exact exchange at short range, with spin. DFT starts from a learned potential's guess (PET-MAD or PET-OMat) where that lies near the starting structure, and from the starting structure too where the guess goes far. A few collinear magnetic orders are tried wherever a moment survives, and the relaxation keeps the starting symmetry unless such an order lowers it. All this is at 0 K, for perfectly ordered crystals, without zero-point energy, spin–orbit coupling, a Hubbard U or long-range dispersion forces. Here r²SCAN relaxes each crystal first and searches its magnetic orders. HSEsol then relaxes it again on a coarser k-mesh, and its energy is corrected to the usual mesh by the change that r²SCAN shows between the two. In HSE06, where we tested it, that leaves an error of about 2 meV per atom in an insulator, and up to 20 in a metal. Where both functionals give a crystal no moments and a gap of over 0.15 eV, and r²SCAN shows that the coarser mesh displaces its structure, that is corrected in the same way.", "caveats": ["HSEsol keeps HSE06's screening length, which HSE06's authors chose partly by its agreement with 13 solids' measured band gaps, and this crystal may have been among them."]}, "structure": {"cell": {"a": 5.408, "b": 5.492, "c": 7.887}, "sites": [["Pd", "4a", 0, 0, 0], ["S", "8c", 0.1054, 0.1109, 0.4219]], "relaxed_in": "HSEsol", "starting_structure": "a measured one from the Crystallography Open Database", "before_relaxation": {"space_group": "Pbca", "cell": {"a": 5.46, "b": 5.541, "c": 7.531}, "sites": [["Pd", "4a", 0, 0, 0], ["S", "8c", 0.107, 0.112, 0.425]]}}, "values": {"volume_Å3_per_atom": 19.52, "density_g_per_cm3": 4.84, "formation_energy_eV_per_atom": -0.432, "band_gap_eV": 1.26, "least_direct_gap_eV": 2.02, "magnetic_order": "none"}, "measured": ["Measured at an unlisted temperature: a = 5.460 Å, b = 5.541 Å and c = 7.531 Å (Grønvold and Røst, Acta Crystallographica 10, 329, 1957; COD 2310589). The relaxed volume is 2.8% larger. In the measured cell, the relaxed fractional coordinates put every atom within 0.03 Å of its measured place."], "notes_on_the_results": {"notes": ["Relaxed PdS₂: space group Pbca, 12 atoms in the primitive cell, 19.52 Å³ per atom, 4.84 g/cm³", "Neighbours: Pd has 4 S at 2.30 Å [PdS₄ square, angles 87 to 93°]. S has 1 S at 2.07 Å and 2 Pd at 2.30 Å. The shortest Pd–Pd distance is 3.85 Å.", "The strongest bonds, judged by their lengths, form layers, and the shortest contact between those is Pd–S at 3.43 Å.", "Formation energy: −0.432 eV per atom, from fcc Pd (space group Fm-3m, ferromagnetic in the lowest state that our search found in HSEsol, unlike the real metal) and orthorhombic S₈ (space group Fddd).", "Magnetism: no moments. No lower state with moments came from a search in r²SCAN, or from a start with high spins in HSEsol.", "r²SCAN had relaxed the crystal to 20.06 Å³ per atom.", "Band gap (HSEsol): 1.26 eV, indirect, from Γ to a point near k = (0.4, 0.45, 0.03). The least direct gap is 2.02 eV, at a point near k = (0.29, 0, 0). On this structure r²SCAN's gap is 0.50 eV, and its least direct gap is 1.28 eV. Here k is in the reciprocal axes of the conventional cell."]}, "run_times": {"this_calculation": ["r²SCAN single point, 4 runs (12 atoms): from 9 s (32 k-points) to 44 s (192 k-points) on 4 vCPUs, summing to 98 s.", "r²SCAN relaxation (12 atoms, 72 k-points, 9 steps): 71 s on 4 vCPUs (AMD EPYC).", "r²SCAN relaxation (12 atoms, 150 k-points, 2 steps): 4 s on 16 vCPUs (AMD EPYC).", "HSEsol single point, 4 runs (12 atoms, 32 k-points): from 23 s to 1.7 min (spin-polarised) on 16 vCPUs (AMD EPYC), summing to 3.6 min.", "PBEsol+U single point (12 atoms, 18 k-points, spin-polarised): 7 s on 4 vCPUs (AMD EPYC).", "HSEsol relaxation (12 atoms, 32 k-points, 7 steps): 4.0 min on 16 vCPUs (AMD EPYC).", "r²SCAN single point with band energies (12 atoms, 96 k-points, bands at 127 k-points): 7 s on 16 vCPUs (AMD EPYC).", "r²SCAN single point with band energies (12 atoms, 96 k-points, bands at 21 k-points): 8 s on 4 vCPUs (AMD EPYC).", "HSEsol single point with band energies (12 atoms, 64 k-points, bands at 3 k-points): 79 s on 16 vCPUs (AMD EPYC).", "Together these used 2.6 vCPU-hours."]}}